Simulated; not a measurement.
{"property": "binding energies and charge levels of a defect pair", "host": "crystalline InGaZnO₄, with Ga and Zn ordered in rows", "formula": "InGaZnO4", "space_group": "P2/m", "defect": "F on a site of O next to Si on a site of Ga", "symbol": "F_O–Si_Ga", "method": "The defects' values and the gaps are calculated by DFT, and not measured. The main ones are the hybrid HSE06's, with PBE0's and r²SCAN's beside them where those were obtained. The program is the DFT code, a plane-wave PAW code, at 420 eV, with one mean-value k-point in each supercell. In every functional the cell is held at r²SCAN's lattice, and the host's sites and the distances between them are r²SCAN's. At each charge r²SCAN relaxed many starts in the small cell (sites, bonds made or broken, spins and random moves), and the best of those in the main cell. HSE06 then relaxed the best few at the charges that might be stable, with further starts where a carrier might settle on one atom. PBE0, whose gap is wider, relaxed HSE06's lowest states again. Charged cells have Kumagai and Oba's correction (Phys. Rev. B 89, 195205), by our own code, with the static permittivity. Band edges are the perfect crystal's in the same functional, a hybrid's from a coarse mesh plus r²SCAN's change to a fine one, and they aren't shifted to the measured gap. As a check of the size, r²SCAN's lowest structures were relaxed again in the large cell. There is no spin–orbit coupling, dispersion term or vibrational energy. Each run's spin is collinear and fixed. Open shells with no net spin were tried only on dangling bonds in a covalent crystal, or where some moments had turned over by themselves. Holes on separate anions were mostly tried only with parallel spins, so their net spin is undecided.", "known_error": "Against 60 measured levels of pairs, most of them in Si and none a deep one in an oxide, this method's HSE06 missed by 0.09 eV on average and by at most 0.42, so close levels or spins may be in the wrong order, and 14 of the 60 came out metastable or at or beyond a band's edge. Against 18 measured binding energies HSE06 missed by 0.21 eV on average and by at most 0.74, nearly always binding too strongly. Other functionals' values weren't checked against measurements. Levels in wide-gap oxides and nitrides are probably less sure, since they move with the share of exact exchange. The large cell moved about 95% of r²SCAN's levels and bindings by 0.09 eV or less, though it tends to move a layered host's further. Searching 61 defects again, with three times the random moves, found a lower state in HSE06 for 5 of them, by 0.2 to 0.5 eV, and at 7 of 183 stable charges.", "definitions": "The two parts are nearest neighbours of their kinds of site, and an interstitial lies beside its partner or on an atom beside it. A binding energy is the separate parts' energy less the pair's, so it's positive where they attract. At a fixed charge the parts share it in the cheapest way that their counted states allow, which may leave a hole (h⁺) or an electron (e⁻) to the crystal. At a given Fermi level each has its own stable charge, and electrons come and go at that level. A neutral defect is the lowest of its neutral state and its charged ones with their carriers given to the crystal, at the band's edge or self-trapped. Each charge has the lowest sites, shape and spin that were found for it, so a level may join states on unlike sites. Levels are thermodynamic. Stable charges, structures and unlabelled values are HSE06's. A level at or just beyond an edge is of a localised state, and may lie inside the real gap, above all where HSE06's is too narrow. Another functional's values are for the same charges, from its own valence band, and may lie outside its own gap. They're left out where no such state was obtained in it, or its lowest isn't counted. A state isn't counted if a carrier has over 30% of its weight spread on the far half of the atoms, so shallow, hydrogen-like levels are missing, and such a donor or acceptor shows as charged across the gap. Nor is one in which the host breaks down at an extreme charge, by joining its anions with more holes than the parts bring or by further atoms leaving their sites, though most that have a milder charge's shape do count, as do most pairs with v_O at +2. Such states weren't searched in full. A state's energy is its cell's less the perfect cell's, with its electrons exchanged at the valence band's top and no reservoir for its atoms. Its nearest atoms are in Å from its middle. An atom's moment is the spin in its share of the cell, which can be a neighbour's dangling bond's. A small v is a vacancy.", "notes_with_values_in_HSE06_unless_they_name_another_method": [], "band_gap_eV": {"HSE06": 2.98, "PBE0": 3.68, "r2SCAN": 1.78}, "binding_energies": {"at_fixed_charge": [{"reaction": "F_O(+1) + Si_Ga(+1) → F_O–Si_Ga(+2)", "binding_eV": {"HSE06": -0.31, "PBE0": -0.31, "r2SCAN": -0.3, "r2SCAN_in_the_large_cell": -0.33}}], "by_fermi_level_in_HSE06": [{"fermi_level": "the valence band's top", "reaction": "F_O(+1) + Si_Ga(+1) → F_O–Si_Ga(+2)", "binding_eV": {"HSE06": -0.31}}, {"fermi_level": "mid-gap", "reaction": "F_O(+1) + Si_Ga(+1) → F_O–Si_Ga(+2)", "binding_eV": {"HSE06": -0.31}}, {"fermi_level": "the conduction band's bottom", "reaction": "F_O(+1) + Si_Ga(+1) → F_O–Si_Ga(+2)", "binding_eV": {"HSE06": -0.31}}], "between_neutral_defects_in_HSE06": {"binding_eV": {"HSE06": -0.31}, "with_their_carriers_in_the_crystal": ["F_O–Si_Ga(+2)", "F_O(+1)", "Si_Ga(+1)"]}, "further_apart_in_r2SCAN": {"charge": 2, "about": "Some pairings beyond nearest neighbours, on the nearest pair's kinds of site, each relaxed once at its spin, with no search. A negative energy means that it's bound more strongly.", "pairings": [{"sites_apart_Å": 3.79, "energy_above_the_nearest_pair_eV": {"r2SCAN": 0.07}}, {"sites_apart_Å": 3.92, "energy_above_the_nearest_pair_eV": {"r2SCAN": 0.05}}, {"sites_apart_Å": 3.94, "energy_above_the_nearest_pair_eV": {"r2SCAN": 0.18}}, {"sites_apart_Å": 3.94, "energy_above_the_nearest_pair_eV": {"r2SCAN": 0.21}}]}}, "stable_charges_in_HSE06": [2], "charge_transition_levels": [], "parts_alone": {"F_O": {"stable_charges_in_HSE06": [1], "charge_transition_levels": []}, "Si_Ga": {"stable_charges_in_HSE06": [1], "charge_transition_levels": []}}, "states": [{"method": "HSE06", "charge": 2, "stable_for_fermi_levels_eV": [0.0, 2.98], "net_spin_μB": 0, "structure": "One F lies on a 4-fold site of O, with 3 In at 2.24 to 2.32 Å, 1 Si at 2.53 Å and 6 O at 2.73 to 2.81 Å. One Si lies 0.43 Å from a 5-fold site of Ga, with 4 O at 1.62 to 1.71 Å. Those two atoms are 2.53 Å apart.", "energy_eV": {"HSE06": 2898.751}, "of_which_Kumagai_Oba_correction_eV": 0.464, "nearest_atoms": ["F 0.03 0.02 -1.27", "Si -0.03 -0.02 1.27", "O -1.40 -0.81 0.91", "O 1.37 -0.84 0.97", "O -0.04 1.60 0.97", "O -0.08 -0.05 2.98", "In 1.71 -0.98 -2.36", "In 0.01 1.97 -2.38", "In -1.73 -1.00 -2.37", "O -1.63 0.95 -3.25", "O 0.01 -1.89 -3.25", "O 1.66 0.96 -3.36", "Ga -1.68 -0.97 3.53", "Zn 0.04 1.98 3.54", "Zn 1.74 -0.95 3.54"], "next_state_found": {"method": "HSE06", "higher_by_eV": {"HSE06": 0.06}, "net_spin_μB": 0, "structure": "One F lies 0.32 Å from a 4-fold site of O, with 1 Ga at 1.91 Å and 2 Zn at 2.11 to 2.12 Å. One Si lies 0.31 Å from a 5-fold site of Ga, with 4 O at 1.64 to 1.66 Å. Those two atoms are 2.77 Å apart."}}], "search": {"charges_tried": [0, 1, 2], "r2SCAN_relaxations_in_the_small_cell": 189, "r2SCAN_relaxations_in_the_main_cell": 12, "HSE06_relaxations": 2}, "host_crystal": {"lattice": "relaxed in r²SCAN", "primitive_cell_Å": ["6.6339 0.0247 0.0277", "-1.6478 2.8541 0.0000", "1.6985 0.9806 8.6079"], "atoms_Å": ["Ga 1.6543 2.8578 0.0470", "In 1.6927 2.8800 5.5759", "Ga 0.0327 1.9216 2.4968", "O 1.6350 2.8467 2.2002", "O 0.0520 1.9327 0.3436", "O 6.6606 1.9428 4.4664", "O 5.0066 0.9878 6.7130", "Zn 1.6929 0.9774 8.5639", "In 5.0097 2.8923 5.5897", "Zn 3.3403 1.9285 2.5878", "O 5.0529 2.9173 2.3209", "O 3.2680 1.8868 0.2505", "O 3.3670 1.9440 4.5695", "O 1.6662 0.9620 6.5822"], "static_permittivity_in_r2SCAN_xx_yy_zz": [9.2, 9.1, 17.2], "supercells": {"small": {"atoms": 84, "nearest_image_Å": 9.9}, "main": {"atoms": 168, "nearest_image_Å": 13.2, "matrix": [[-2, -3, 1], [0, 3, -1], [-1, -3, -1]], "k_point": [0.147, 0.187, -0.292]}, "large": {"atoms": 336, "nearest_image_Å": 17.3}}}, "run_times": ["search of many r²SCAN relaxations, four at a time, in the small cell, 7 runs (84 atoms): 358 to 1,538 s each on 16 vCPUs (AMD EPYC).", "r²SCAN relaxation, in the main cell, 17 runs: 73 to 209 s each on 8 vCPUs (AMD EPYC, Intel Xeon).", "HSE06 band edges, in the primitive cell (14 atoms): 20 s on 32 vCPUs (AMD EPYC).", "r²SCAN band edges, in the primitive cell, 2 runs (14 atoms): 8 to 75 s each on 32 vCPUs (AMD EPYC).", "HSE06 relaxation, in the main cell, 3 runs: 7 s each on one H100.", "r²SCAN relaxation, in the large cell: 64 s on 32 vCPUs (AMD EPYC).", "r²SCAN relaxation, in the large cell: 8 s on one H100.", "PBE0 relaxation, in the main cell, 2 runs: 7 s each on one H100.", "PBE0 band edges, in the primitive cell (14 atoms): 19 s on 32 vCPUs (AMD EPYC)."]}